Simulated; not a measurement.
{"material": "amorphous In₃₇Mg₂₇Sn₁₉W₁₇ oxide", "nominal_atomic_percent": {"In": 13.63, "Mg": 9.94, "O": 63.17, "Sn": 7.0, "W": 6.26}, "how_its_cells_were_made": "The learned potential PET-MAD-S 1.6 cooled 6 melts of about 100 atoms (starting temperature 3000 to 3400 K) at 65 to 75 K/ps, with its pressure corrected to DFT's, to 45% of their starting temperature, and then to 300 K in a few ps. VASP, in r²SCAN+rVV10 without spin, then relaxed each glass's atoms and volume at 0 K. Springs kept the hot anions from pairing. So fast a quench leaves more disorder than a real glass has, and the composition may really crystallise or unmix.", "cell": "Number 3 of 6. One cell's values scatter about the glass's.", "atoms_in_the_cell": {"In": 14, "Mg": 10, "O": 66, "Sn": 7, "W": 7}, "structure": {"method": "A learned potential's quench, last relaxed in r²SCAN+rVV10 by our DFT code.", "cubic_cell_side_angstrom": 10.989, "positions_angstrom": {"In": [[0.28, 1.64, 6.14], [10.04, 9.37, 1.03], [4.92, 7.33, 9.01], [3.28, 4.51, 6.47], [2.54, 8.18, 0.17], [1.88, 0.54, 0.72], [5.81, 1.49, 7.26], [2.81, 2.15, 8.84], [1.67, 7.64, 7.16], [10.91, 8.76, 4.14], [4.39, 2.56, 1.78], [8.78, 3.23, 8.73], [1.27, 3.92, 3.88], [5.52, 3.78, 9.44]], "Mg": [[4.64, 10.95, 10.1], [4.0, 10.42, 2.39], [9.74, 0.75, 10.31], [4.94, 5.73, 1.17], [10.74, 6.56, 9.7], [9.47, 4.09, 3.72], [7.23, 0.04, 1.75], [2.77, 4.78, 10.26], [7.78, 6.21, 9.89], [5.91, 8.34, 3.62]], "O": [[3.08, 2.84, 3.39], [9.31, 6.98, 10.93], [10.02, 0.01, 5.57], [6.57, 10.56, 10.72], [2.0, 7.13, 2.32], [8.36, 5.84, 6.4], [4.48, 8.94, 10.46], [1.97, 0.55, 4.85], [10.26, 7.72, 2.43], [8.29, 9.73, 7.33], [0.14, 4.43, 2.26], [10.38, 7.28, 7.34], [6.5, 1.91, 1.47], [2.78, 5.5, 4.48], [9.91, 2.68, 10.39], [5.14, 5.36, 5.81], [0.36, 10.45, 10.69], [3.65, 6.49, 10.67], [1.24, 8.32, 9.4], [1.12, 9.6, 7.14], [1.51, 5.59, 7.22], [6.64, 6.7, 0.79], [8.46, 5.03, 2.24], [1.62, 1.05, 7.65], [1.62, 7.92, 4.94], [8.74, 2.68, 2.44], [8.02, 0.95, 9.06], [4.82, 1.71, 9.14], [10.69, 5.08, 4.93], [7.53, 1.04, 6.15], [6.95, 8.23, 9.47], [1.99, 2.69, 10.66], [7.06, 6.75, 3.93], [10.24, 3.17, 7.2], [2.01, 2.98, 5.67], [0.91, 5.23, 10.51], [4.15, 8.54, 4.59], [9.42, 5.27, 8.75], [6.09, 5.7, 9.03], [7.5, 4.13, 4.69], [5.9, 4.28, 2.37], [10.48, 0.26, 8.48], [5.68, 9.6, 2.15], [10.6, 2.36, 4.25], [6.59, 9.7, 5.04], [4.43, 2.66, 6.09], [7.99, 8.86, 1.6], [4.38, 4.01, 0.27], [9.02, 9.63, 9.97], [4.33, 0.19, 6.15], [2.41, 9.64, 1.58], [8.23, 0.24, 3.57], [2.63, 10.91, 9.59], [9.1, 0.34, 1.11], [5.84, 10.28, 8.08], [4.53, 0.9, 3.59], [3.95, 0.77, 0.88], [3.79, 8.07, 7.43], [6.88, 3.19, 7.95], [6.5, 7.58, 6.58], [3.52, 4.13, 8.51], [9.02, 8.7, 5.03], [10.95, 10.32, 2.83], [7.43, 4.03, 10.83], [4.54, 6.91, 2.75], [0.55, 1.83, 1.62]], "Sn": [[10.46, 5.17, 6.9], [10.05, 1.11, 2.76], [6.26, 8.65, 0.46], [0.32, 3.58, 0.48], [8.52, 7.83, 6.76], [8.56, 6.91, 1.78], [5.06, 9.26, 6.36]], "W": [[3.0, 7.14, 3.75], [7.59, 10.2, 9.08], [7.36, 3.54, 1.58], [3.44, 1.52, 4.91], [8.25, 10.66, 5.29], [6.83, 5.62, 5.31], [1.02, 10.4, 8.73]]}}, "density": {"method": "The volume that VASP's r²SCAN+rVV10 gave after the learned potential's quench.", "known_error": "It was 4% from the measured density (root mean square) in 45 oxide glasses and dense films.", "g_per_cm3": 6.29}, "thermal_conductivity": {"method": "Calculated by the harmonic theory of Allen and Feldman, in r²SCAN+rVV10 without spin, by our plane-wave PAW DFT code. That relaxed the cell's atoms again at its volume, to 0.003 eV/Å, and found its force constants by perturbation theory, at 500 eV and Γ. They were interpolated to 4×4×4 wavevectors, with the long-ranged forces of the Born charges. A mode's diffusivity sums its couplings to the others by the heat flux, and we gave that sum's delta function a Gaussian's standard deviation of 1.1 meV, which is four spacings of the lower half of the modes. The modes have Bose–Einstein statistics, and the structure is frozen at every temperature. Anharmonicity, the long free paths of sound waves, any electrons' heat and a film's interfaces are left out.", "known_error": "It usually reads low, and it failed its check on films. For about 55 bulk oxide glasses at room temperature, it gave a median 0.8 of the measured value, and 0.65 to 1.1 for eight in ten. About a quarter of those were measured as diffusivities, which we multiplied by our own heat capacities. For 19 oxide and nitride films the median was 0.8 too, but that range was 0.5 to 1.6, and it predicted the changes between one laboratory's films no better than assuming none. In–Zn and In–Ga–Zn oxides read 0.45 to 0.75, and no oxide of Hf or Zr could be checked. Other temperatures are nearly unchecked, and the cold values can be much lower still, as Si₃N₄'s was at 100 K.", "at_300_k_w_per_m_k": 0.689, "along_x_y_and_z_at_300_k_w_per_m_k": [0.715, 0.713, 0.638], "by_temperature_w_per_m_k": {"100 K": 0.36, "150 K": 0.488, "200 K": 0.579, "250 K": 0.643, "300 K": 0.689, "400 K": 0.745, "500 K": 0.776, "600 K": 0.795}}, "dielectric_response": {"method": "Perturbation theory in r²SCAN+rVV10 by our DFT code, on a shifted 2×2×2 mesh, with the ions' part from the harmonic modes at Γ. One soft mode can dominate that part in a cell.", "known_error": "These weren't themselves checked against measurements. In 356 oxide cells both constants were a median 2% above those of a method in VASP, whose static constant erred by about 25% against measured oxides. That one was 1.6 to 1.8 times too high for five of nine films with much La or Zr, and only 0.4 to 0.6 of the four highest measured constants, those of Nb₂O₅, SrTa₂O₆, LaLuO₃ and a bismuth borate.", "electronic_dielectric_constant": 4.06, "static_dielectric_constant": 15.3, "mean_born_charges_e": {"In": 3.38, "Mg": 2.15, "O": -2.05, "Sn": 4.04, "W": 5.49}}, "run_times": ["r²SCAN+rVV10 relaxation, perturbation theory with a field and Allen–Feldman sums in our DFT code (104 atoms): 680 s on 16 vCPUs (AMD EPYC)."]}